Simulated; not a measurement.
{"formula": "Tl2Zn(SeO4)2·6H2O", "space_group": "P2_1/c", "property": "elastic stiffness", "method": {"name": "r²SCAN, from the stresses under strains of about 1% with the atoms relaxed, at 0 K", "program": "dft", "known_error": "In our tests of r²SCAN on semiconductors and insulators without moments, the bulk modulus was typically 6% from the measured one (167 crystals), and the shear modulus 4%, mostly too high (57)."}, "notes": ["The constants are the independent ones, in Voigt's notation, with x along a and y in the plane of a and b.", "The first three moduli are a polycrystal's, as Hill's means of Reuss's and Voigt's bounds, and they give the sound speeds and the Debye temperature. The hydrostatic bulk modulus is a single crystal's, in the limit of zero pressure. The minimum conductivity is Cahill's estimate of what vibrations alone would carry in the same solid fully disordered, at high temperature, and isn't the crystal's.", "An elastically stable crystal can still have unstable vibrations.", "The values leave out spin–orbit coupling.", "The remaining notes are on the crystal's structure and ground state.", "The gap in r²SCAN is typically 20 to 30% too narrow, by our tests.", "With spin–orbit coupling a gap in r²SCAN is usually too narrow, so it needn't be nearer the real one than the gap without."], "caution": "The crystal's structure or ground state is in some doubt; see the notes after the results.", "values": {"bulk_modulus_GPa": 27.0, "shear_modulus_GPa": 8.8, "young_modulus_GPa": 23.9, "poisson_ratio": 0.35, "elastically_stable": true, "elastic_constants_GPa": {"C11": 36.4, "C12": 19.9, "C13": 23.5, "C22": 44.6, "C23": 16.8, "C33": 46.0, "C44": 8.3, "C55": 12.3, "C66": 5.3, "C15": -6.7, "C25": -0.2, "C35": -1.7, "C46": 0.7}, "density_g_per_cm3": 4.06, "hydrostatic_bulk_modulus_GPa": 26.4, "bulk_modulus_bounds_GPa": [26.4, 27.5], "shear_modulus_bounds_GPa": [8.1, 9.6], "universal_anisotropy_index": 1.0, "bulk_over_shear_modulus": 3.05, "young_moduli_along_x_y_z_GPa": [18.2, 32.3, 29.9], "linear_compressibilities_along_x_y_z_per_TPa": [17.4, 11.2, 9.12], "longitudinal_sound_speed_km_per_s": 3.09, "transverse_sound_speed_km_per_s": 1.48, "mean_sound_speed_km_per_s": 1.66, "debye_temperature_K": 219, "minimum_lattice_thermal_conductivity_W_per_m_K": 0.66}, "structure": {"cell": {"a": 6.32, "b": 12.525, "c": 9.294, "beta": 105.17}, "sites": [["Tl", "4e", 0.3483, 0.1557, 0.6384], ["Zn", "2a", 0, 0, 0], ["H", "4e", 0.0051, 0.1859, 0.8573], ["H", "4e", 0.0669, 0.5966, 0.7649], ["H", "4e", 0.0984, 0.1235, 0.2467], ["H", "4e", 0.3183, 0.0866, 0.2105], ["H", "4e", 0.3256, 0.6399, 0.5254], ["H", "4e", 0.3357, 0.5555, 0.4032], ["Se", "4e", 0.2654, 0.6338, 0.09], ["O", "4e", 0.031, 0.6771, 0.1166], ["O", "4e", 0.0327, 0.1115, 0.834], ["O", "4e", 0.1664, 0.1089, 0.1654], ["O", "4e", 0.2239, 0.5628, 0.9367], ["O", "4e", 0.2951, 0.5646, 0.4974], ["O", "4e", 0.3947, 0.5576, 0.231], ["O", "4e", 0.4247, 0.7368, 0.0813]], "relaxed_in": "r²SCAN", "starting_structure": "a calculated one from the Materials Project"}, "ground_state": {"method": "r²SCAN", "program": "dft", "energy_above_hull_meV_per_atom": 0, "magnetic_order": "none"}, "notes_on_the_results": {"notes": ["The remaining notes are on the crystal's structure and ground state.", "The ground state's band edges weren't searched for again with spin–orbit coupling, so its gap with that may be too wide."]}, "run_times": {"this_property": ["r²SCAN relaxation in a fixed cell for the elastic constants, 9 runs (62 atoms, 36 k-points): from 22 s (1 step) to 2.4 min (7 steps) on 16 vCPUs (Intel Xeon), summing to 13 min."]}}